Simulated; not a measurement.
{"formula": "CuMg2Cl6", "space_group": "C2/m", "property": "magnetic ordering temperature, exchange couplings and magnons", "method": {"name": "r²SCAN+U+rVV10 (U = 3 eV on Cu) fit to collinear orders' energies, with a classical Monte Carlo", "program": "The DFT code and UppASD 6.0.2", "known_error": "Our tests had too few crystals with such spins to give its error."}, "notes": ["These values belong to the calculated collinear order, which may well not be the real one, and another order would have others.", "The couplings are from the energies of collinear orders, with the relaxed crystal held. 14 runs were made, in cells of up to 36 atoms. The k-meshes have 30 to 64 points.", "Without a U, this fit gave KCuF₃ five times its measured temperature, so with spins on Cu its temperatures may be far too high.", "The Curie–Weiss temperature is much rougher than an ordering temperature, and can have the wrong sign where couplings compete.", "A coupling's neighbours are the number of such pairs that an atom of its first site has, on average.", "With the same couplings, quantum spins S would have mean-field and Curie–Weiss temperatures (S + 1)/S times as large as these classical ones.", "With a U the couplings and magnons may still be too strong. Classical spins order too low, which can hide that in the temperature.", "The remaining notes are on the crystal's structure and ground state.", "In our tests on five chlorides and bromides, the gap in r²SCAN with a U was up to 1.5 eV too narrow.", "r²SCAN+U+rVV10 can choose the wrong magnetic order, or give one to a crystal that really has none."], "caution": "Some of these results are doubtful; see the notes after them.", "values": {"neel_temperature_K": 5.1, "mean_field_temperature_K": 18, "curie_weiss_temperature_K": 13, "model_keeps_the_order": true, "magnon_bandwidth_meV": 19, "fastest_magnon_speed_km_per_s": 1.6, "mean_spins_with_what_they_induce_μB": {"Cu": 1.0}, "chief_couplings": [{"pair": "Cu–Cu", "distance_Å": 3.64, "neighbours": 2, "spins": "parallel", "J_meV": 2.19}, {"pair": "Cu–Cu", "distance_Å": 7.28, "neighbours": 2, "spins": "parallel", "J_meV": -0.14}, {"pair": "Cu–Cu", "distance_Å": 8.42, "neighbours": 2, "spins": "opposed", "J_meV": -0.31}]}, "structure": {"cell": {"a": 13.17, "b": 3.638, "c": 8.42, "beta": 106.05}, "sites": [["Cu", "2a", 0, 0, 0], ["Mg", "4i", 0.3284, 0, 0.6774], ["Cl", "4i", 0.0328, 0, 0.283], ["Cl", "4i", 0.3066, 0, 0.3734], ["Cl", "4i", 0.365, 0, 0.9744]], "relaxed_in": "r²SCAN+U+rVV10 (U = 3 eV on Cu)", "starting_structure": "a calculated one from the Alexandria database"}, "ground_state": {"method": "r²SCAN+U+rVV10", "program": "dft", "energy_above_hull_meV_per_atom": 27, "magnetic_order": "antiferromagnetic", "kind_of_order_is_decided_in_this_method": false}, "notes_on_the_results": {"notes": ["They are fitted to E = −Σ J e·e over pairs of unit vectors, so a positive J favours parallel spins. There are 4 couplings, out to 8.4 Å, which take in those of longer bonds. Of the couplings, 1 is too small to tell from none, and taken as none. The fit misses the energies by 0.06 meV per spin, where those energies span 5.0 meV per spin. So large a misfit could hide weak couplings that matter, so the results are rough.", "All of one atom's couplings add up to: Cu +4.70 meV. In such a sum each counts as positive where it favours this order. In the model, parallel spins lie 0.62 meV per spin above this order, with the structure held.", "In the model this order is stable against every small turn, so no spiral, canting or other order lies lower.", "In one direction its order has next to no stiffness, since its layers or chains are hardly coupled or since couplings cancel, and a lone layer or chain of such spins never quite orders. So the Monte Carlo's figure is only an estimate: the temperature at which the order spreads across the finite sample that was simulated, or across one of its layers. Whether and where the real crystal orders would depend on its anisotropy and on quantum fluctuations, which are left out.", "The magnons are from linear spin-wave theory without anisotropy. The long waves' speed in the slowest direction couldn't be settled.", "The remaining notes are on the crystal's structure and ground state.", "Started from a learned potential's guess instead, DFT relaxes the crystal into another form, with space group P-1 and 21.76 Å³ per atom, which is 12 meV per atom lower, and which the energy above the hull doesn't count.", "The magnetic order is undecided, since the lowest states are too close to rank with confidence."]}, "run_times": {"this_property": ["r²SCAN+U+rVV10 single point, 14 runs (spin-polarised): from 7 s (18 atoms, 48 k-points) to 23 s (36 atoms, 30 k-points) on 16 vCPUs, summing to 2.8 min.", "UppASD, classical Heisenberg Monte Carlo temperature scan with the model's ground state and spin waves (2 spins and 6 couplings per cell, supercells of some thousands of spins): 20 s on 16 vCPUs (AMD EPYC).", "Together these used 49 vCPU-minutes."]}}